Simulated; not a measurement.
{"formula": "LuBiO3", "space_group": "Pnma", "property": "spin–orbit splittings at the band edges", "method": {"name": "r²SCAN with spin–orbit coupling", "program": "dft", "known_error": "In our tests on 11 semiconductors with no atom heavier than tellurium, r²SCAN's split-off energies were typically 5% under the measured ones (in Carrier and Wei, arXiv:cond-mat/0403409), while its gaps are usually too narrow, and its spin splittings have had only one test against measurement (Sakano et al., arXiv:1205.3005)."}, "notes": ["The bands, and so the gap, were made self-consistent with spin–orbit coupling, with no atom moved.", "The crystal has an inversion, which with time reversal keeps every level twofold, so no band's spins are split.", "r²SCAN puts lutetium's filled 4f level too high, so it may form the valence top here or mix into it, where a real crystal's doesn't.", "The remaining notes are on the crystal's structure and ground state.", "With spin–orbit coupling a gap in r²SCAN is usually too narrow, so it needn't be nearer the real one than the gap without."], "structure": {"cell": {"a": 6.122, "b": 8.282, "c": 5.682}, "sites": [["Lu", "4a", 0, 0, 0], ["Bi", "4c", 0.0333, 0.25, 0.4878], ["O", "4c", 0.4537, 0.25, 0.639], ["O", "8d", 0.1827, 0.5635, 0.6689]], "relaxed_in": "r²SCAN", "starting_structure": "a calculated one from the Open Quantum Materials Database"}, "values": {"r²SCAN_gap_without_the_coupling_eV": 3.34, "r²SCAN_gap_with_the_coupling_eV": 2.88, "valence_top_at": "Γ", "conduction_bottom_at": "Γ", "valence_spin_splitting_meV": 0, "valence_spin_splitting_coefficient_α_eV_Å": 0, "conduction_spin_splitting_meV": 0, "conduction_spin_splitting_coefficient_α_eV_Å": 0}, "ground_state": {"method": "r²SCAN", "program": "dft", "energy_above_hull_meV_per_atom": 35, "magnetic_order": "none"}, "notes_on_the_results": {"notes": ["Without the coupling, neither edge is a threefold level that lies clear of the other bands, so no split-off energy is given.", "The remaining notes are on the crystal's structure and ground state.", "Without spin–orbit coupling, a wide gap in r²SCAN of an oxide of Bi is typically within about 10% of the measured edge of absorption."]}, "run_times": {"this_property": ["r²SCAN+SOC single point with band energies (20 atoms, 36 k-points, with a search for the band edges): 8.2 min on 16 vCPUs (AMD EPYC)."]}}